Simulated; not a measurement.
{"guest": "Cl", "face": "Al₃Ta(110)", "about": "Cl in place of Ta, from the face inwards. That bears on whether it gathers at the face of a growing film of Al3Ta, or is buried in it. The face was cut from the crystal with a = 3.85, c = 8.55 Å, with Al outermost.", "method": "Plane-wave PAW DFT in VASP 6.6.1, with its usual datasets at 450 eV. rev-vdW-DF2 made the structures, from the proposals of the learned potential PET-MAD. RPBE, BEEF-vdW and r²SCAN+rVV10 are single points on those, with all lengths scaled to each one's own lattice. The face is an ideal one, in a small cell with no other defect, and energies are electronic unless they say otherwise. The slab is Al42Ta12, 10.8 Å thick with its lowest 18 atoms held, in a cell of 0.70 nm² by 24.4 Å. Its k-mesh is 3×3 for structures and 4×4 shifted for energies, which are extrapolated from a Gaussian smearing of 0.2 eV, and have a dipole correction. The slab's runs have no spin, and each state was tested for a magnet from one start in rev-vdW-DF2. Against rev-vdW-DF2's, lengths are +0.9% in RPBE, +0.2% in BEEF-vdW, -0.5% in r²SCAN+rVV10. The guest is counted from HCl less ½ H2, in the gas, and the atom that it replaces from solid Ta, which needn't be in equilibrium with this compound.", "search": "One Ta atom was replaced in each of 2 of its planes. At each site, PET-MAD relaxed 32 starts up to 1.5 Å off the site, and DFT the lowest one or two that stayed within 2.4 Å of it and left the other atoms on theirs. Any structure in which whole planes of the film had slid was set aside, even if lower, since these values are for the unfaulted film. The guest may be lower between the atoms, on top of the face, or where a neighbour has filled the site, none of which is sought here, and nor is any barrier.", "known_errors": ["Our check against measurements, mostly quoted ones, had only lone atoms in pure metals, with no halogen and only two on a lattice site. It added the interstitials' zero-point energies. For the deepest H's energy against the enthalpy of solution in the bulk, in 14 cases (H), rev-vdW-DF2 was off by a mean 0.11 eV (24% of their mean size), and by 21% in the changes between them, which met our mark. The first figure is 42% in RPBE, 52% in BEEF-vdW and 23% in r²SCAN+rVV10. For the face's state against the deepest, beside the enthalpy of segregation, in 15 cases (C, S, Si and H), rev-vdW-DF2 was off by a mean 0.29 eV (23% of their mean size), and by 56% in the changes between them, which missed our mark. The first figure is 25% in RPBE, 25% in BEEF-vdW and 30% in r²SCAN+rVV10. Those on a lattice site were off by 0.70 eV (50%) and 0.75 eV (79%), against measurements that we had marked beforehand as weak.", "In random samples, the differences between a case's states and tops moved by a mean 0.01 eV (1% of their mean size) and at most 0.10 eV, in 174 cases, with two more k-points each way in rev-vdW-DF2. Lone atoms' formation energies then moved by a mean 0.01 eV (1% of their mean size) and at most 0.14 eV, in 171 cases. The Bader charges' grid wasn't tested.", "Our DFT code, a second code with its own datasets, differed on the energies between states and tops by a mean 0.02 eV (1% of their mean size) and at most 0.14 eV, in 122 cases, and in r²SCAN+rVV10 by a mean 0.02 eV (1% of their mean size) and at most 0.15 eV, in 122 cases. It didn't repeat the formation energies.", "On lattice sites, a larger slab moved those differences in rev-vdW-DF2 by a mean 0.11 eV (13% of their mean size) and at most 0.53 eV, in 18 cases, and the formation energies by a mean 0.09 eV (5% of their mean size) and at most 0.59 eV, in 20 cases.", "Between the atoms, a larger slab moved those differences in rev-vdW-DF2 by a mean 0.08 eV (4% of their mean size) and at most 0.37 eV, in 9 cases, and the formation energies by a mean 0.05 eV (4% of their mean size) and at most 0.20 eV, in 9 cases.", "With three times the starts, on the same potential, 1 of 119 states and 1 of 15 tops were new or over 0.05 eV lower."], "sites": [{"site_under_the_outermost_atoms_Å": 1.3, "outcome": "No minimum was found with the guest on that site. DFT's starts ended 2 with the guest over 2.4 Å from the site."}, {"site_under_the_outermost_atoms_Å": 4.0, "the_guest_lies": "beside or over the vacancy, rather than in it", "formation_energy_eV": {"rev-vdW-DF2": 2.47, "RPBE": 3.16, "BEEF-vdW": 2.99, "r²SCAN+rVV10": 3.21, "range": "0.74 eV, 25% of their mean size", "signs": "agree"}, "in_rev-vdW-DF2": {"move_off_the_site_Å": 0.95, "height_over_the_clean_face's_outermost_atoms_Å": -3.78, "nearest_neighbours_Å": {"Al": [2.4, 2.4, 2.53, 2.53, 2.86, 2.86]}, "bader_charge_e": -1.21, "largest_move_of_a_film_atom_Å": 0.27, "it_and_its_neighbours_Å": "Cl 0.00 0.00 -3.78; Al 1.31 -1.50 -2.44; Al 1.31 1.50 -2.43; Al 1.26 1.46 -5.42; Al 1.26 -1.46 -5.42; Al -0.96 2.69 -3.92; Al -0.96 -2.69 -3.92"}}], "run_times": ["rev-vdW-DF2 single points on a crystal at several volumes in VASP, 2 runs (1 to 4 atoms): 398 to 444 s each on 16 vCPUs (AMD EPYC).", "RPBE single points on a crystal at several volumes in VASP, 2 runs (1 to 4 atoms): 25 to 73 s each on 16 vCPUs (AMD EPYC).", "BEEF-vdW single points on a crystal at several volumes in VASP, 2 runs (1 to 4 atoms): 386 to 571 s each on 16 vCPUs (AMD EPYC).", "r²SCAN+rVV10 single points on a crystal at several volumes in VASP, 2 runs (1 to 4 atoms): 97 to 232 s each on 16 vCPUs (AMD EPYC).", "a search with the learned potential PET-MAD, 3 runs (54 atoms): 26 to 111 s each on 16 vCPUs (AMD EPYC, Intel Xeon).", "rev-vdW-DF2 relaxation of a slab in VASP, with the learned potential PET-MAD choosing the steps, 5 runs (54 atoms): 358 to 1,938 s each on 16 vCPUs (AMD EPYC).", "rev-vdW-DF2 single point on a slab in VASP, with Bader's charges by critic2, 2 runs (54 atoms): 369 to 424 s each on 16 vCPUs (AMD EPYC).", "RPBE, BEEF-vdW and r²SCAN+rVV10 single points on a slab in VASP, 2 runs (54 atoms): 1,260 to 2,506 s each on 16 vCPUs (AMD EPYC).", "rev-vdW-DF2 test for spin in VASP, 2 runs (54 atoms): 804 to 876 s each on 16 vCPUs (AMD EPYC, Intel Xeon).", "rev-vdW-DF2 relaxation of a molecule, and its single points in four functionals, in VASP, 2 runs (2 atoms): 132 to 182 s each on 16 vCPUs (AMD EPYC)."]}